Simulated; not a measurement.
{"formula": "La3Cu4Sn4", "space_group": "Immm", "property": "plasma frequency and Fermi velocity", "method": {"name": "r²SCAN", "program": "The DFT code and BoltzTraP2 26.3.1", "known_error": "In our tests on 28 metals, its plasma frequencies missed the measured ones by 13% in the median and were mostly too high, most of all in the magnets Fe and FeSn, at 1.7 and 2.6 times the measured."}, "notes": ["BoltzTraP2 interpolated the bands from 1178 irreducible k-points. The sums over the Fermi surface are at 300 K, without spin–orbit coupling. The plasma frequency is Drude's, unscreened. All electrons are taken to have one mean free path λ, which isn't calculated. Correlations that make electrons heavier are left out."], "structure": {"cell": {"a": 4.66, "b": 7.077, "c": 15.28}, "sites": [["La", "2a", 0, 0, 0], ["La", "4j", 0.5, 0, 0.3641], ["Cu", "8l", 0, 0.3218, 0.3351], ["Sn", "4h", 0, 0.1975, 0.5], ["Sn", "4i", 0, 0, 0.2166]], "relaxed_in": "r²SCAN", "starting_structure": "a calculated one from the Alexandria database"}, "values": {"plasma_frequency_eV": 2.77, "rms_fermi_velocity_1e5_m_per_s": 5.28, "resistivity_times_mean_free_path_1e-16_ohm_m2": 35.2, "lowest_plasma_frequency_eV": 2.39, "highest_plasma_frequency_eV": 3.38, "resistivity_times_mean_free_path_along_best_axis_1e-16_ohm_m2": 24.4, "resistivity_times_mean_free_path_along_worst_axis_1e-16_ohm_m2": 46.4}, "ground_state": {"method": "r²SCAN", "program": "dft", "energy_above_hull_meV_per_atom": 7, "magnetic_order": "none"}, "notes_on_the_results": {"notes": ["The plasma frequency is 3.38 eV along a, 2.44 along b and 2.39 along c, with a root mean square of 2.77. On their own k-mesh, these sums have 0.24 states per eV and atom at the Fermi level.", "The resistivity times λ is 24.4 × 10⁻¹⁶ Ω m² along a, 44.3 along b and 46.4 along c, with a harmonic mean of 35.2."]}, "run_times": {"this_property": ["r²SCAN single point with band energies, 7 runs (11 atoms, 200 k-points): from 11 s (bands at 65 k-points) to 53 s (bands at 1,178 k-points) on 16 vCPUs (AMD EPYC), summing to 3.4 min.", "BoltzTraP2, band interpolation and Boltzmann transport, 4 runs (11 atoms, 5 bands): from 3 s (65 irreducible k-points) to 9 s (1,178 irreducible k-points) on 4 vCPUs (AMD EPYC), summing to 20 s.", "Together these used 55 vCPU-minutes."]}}